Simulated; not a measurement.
{"formula": "CuAl2", "space_group": "I4_1/amd", "property": "relaxed structure and formation energy", "method": {"name": "r²SCAN", "program": "dft", "known_error": "On alloys and other crystals with few anions or none in our tests, it missed measured formation enthalpies by 0.05 eV per atom and volumes by 1.5% on average. Its competing phases and elements may have used any of our builds. Put on one zero, their energies agreed within 0.13 meV per atom in nine of ten, but about one magnetic run in fifty ended in another state."}, "notes": ["A learned potential took the relaxation's first steps, and DFT finished it. No distortion of lower symmetry was looked for, except any that an order of spins or orbitals brings, so the crystal may be unstable against one.", "The hull is built from a list of measured and predicted phases of these elements, in the same method. Most of those were relaxed by a learned potential and then loosely by DFT, which in a few left the potential's cell as it was.", "In our tests the cohesive energies of 22 transition metals missed by 0.4 eV per atom on average, and a compound carries its elements' errors in proportion.", "The states at the Fermi level are averaged over about 0.1 eV.", "The formation energy is relative to fcc Cu and fcc Al."], "structure": {"origin_choice": 2, "cell": {"a": 2.786, "c": 22.882}, "sites": [["Cu", "4a", 0, 0.75, 0.125], ["Al", "8e", 0, 0.25, 0.3025]], "relaxed_in": "r²SCAN", "before_relaxation": {"source": "a calculated one from the Alexandria database", "space_group": "I4_1/amd", "origin_choice": 2, "cell": {"a": 2.802, "c": 23.226}, "sites": [["Cu", "4a", 0, 0.75, 0.125], ["Al", "8e", 0, 0.25, 0.3019]]}}, "values": {"formation_energy_eV_per_atom": -0.091, "energy_above_hull_meV_per_atom": 120, "cohesive_energy_eV_per_atom": 3.78, "band_gap_eV": 0.0, "states_at_fermi_level_per_eV_per_atom": 0.3, "unenhanced_sommerfeld_coefficient_mJ_per_K2_per_mol_of_atoms": 0.72, "density_g_per_cm3": 4.39, "volume_Å3_per_atom": 14.8, "magnetic_order": "none", "dimensions_of_bonding": 3, "is_polar": false, "nearest_neighbours_Å": {"Cu–Al": 2.58}, "neighbours": {"Cu": "8 Al at 2.58 Å and 4 Cu at 2.79 Å [cuboctahedron]", "Al": "4 Cu at 2.58 Å and 6 Al (2 at 2.78 and 4 at 2.79 Å)"}, "lowest_mixture_of_other_formulas": [{"formula": "Cu2Al3", "space_group": "P-3m1", "share_of_atoms": 0.833, "formation_energy_eV_per_atom": -0.192, "structure_is_from": "the Materials Project"}, {"formula": "Al", "share_of_atoms": 0.167}], "energy_above_that_mixture_meV_per_atom": 69}, "measured": ["Measured on Al2Cu (Al2Cu type, I4/mcm): band gap 0 eV (a metal, no gap).", "Measured on Al2Cu (I4/mcm): density 4.35 g/cm³.", "Measured on Al2Cu (θ, I4/mcm): density 4.36 g/cm³.", "Measured on CuAl2 (I4/mcm): formation enthalpy -9.75 kcal/mol (298 K).", "Measured on Al2Cu (θ, I4/mcm): formation enthalpy -40.2 kJ/mol.", "Measured on Al2Cu (I4/mcm): volume 14.96 Å³/atom (diffraction)."], "notes_on_the_results": {"notes": ["The crystal lies 120 meV per atom above another structure of this formula, one from the Materials Project in space group Fm-3m. That structure has a formation energy of −0.211 eV per atom and 15.7 Å³ per atom, and is listed with 3 atoms in its primitive cell. On its own mesh of k-points, that structure's gap is zero in r²SCAN.", "No lower state came from starting with parallel spins."]}, "run_times": {"relaxation_and_ground_state": ["The learned potential PET-MAD, first guess at the structure, which DFT may not use (6 atoms): 13 s on 4 vCPUs (Intel Xeon).", "r²SCAN single point, 5 runs (6 atoms): from 5 s (121 k-points, spin-polarised) to 12 s (1,323 k-points) on 4 vCPUs, summing to 37 s.", "r²SCAN relaxation (6 atoms, 484 k-points, 5 steps): 9 s on 4 vCPUs (AMD EPYC).", "r²SCAN relaxation (6 atoms, 1,323 k-points, 4 steps): 6 s on 16 vCPUs (Intel Xeon).", "r²SCAN single point with band energies (6 atoms, 484 k-points, bands at 218 k-points): 14 s on 4 vCPUs (Intel Xeon).", "Together these used 6.5 vCPU-minutes."]}}